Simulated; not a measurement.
{"material": "amorphous Ti₀.₉Ta₀.₁O₂.₀₅ on GaN", "family": "amorphous insulators on GaN and silicon carbide", "design": {"channel": "GaN", "host": "Ti", "guest": "Ta", "share": 0.1, "nitrogen": 0}, "what": "one periodic stack of amorphous Ti₀.₉Ta₀.₁O₂.₀₅ and GaN(0001), with two interfaces", "formula": "Ga120Ta4Ti32H18N120O83", "method": "Quenched from the melt with the learned potential PET-MAD, and partly relaxed in r²SCAN with the channel's inner planes held. The barriers use this stack's line-up, HSE06 edges for the channel, and dielectric-dependent PBE0 edges for the vibrating glass. The channel is two mirrored halves, whose backs are capped with hydrogen and face each other across a gap.", "check_against_measurements": {"summary": "Barriers for holes were compared with 18 photoemission values from three groups, mostly of simple oxides on GaN. A change of insulator within one group's values was 0.63 eV off, against 1.03 eV for predicting no change, but among the metal oxides alone it was hardly better than predicting no change. Barriers for electrons failed the same check (1.6 eV off, no better than no change), and oxynitrides, the interface's own dipole and the other properties are unchecked.", "properties": {"barrier for holes": {"bar": "missed, with an error in a change of 0.63 eV, where 0.5 was allowed and predicting no change gives 1.03", "least_change_taken_as_resolved": "0.65 eV"}}, "failed": {"barrier for electrons": "an error in a change of 1.63 eV, against a bar of 0.50 and 1.60 for predicting no change"}}, "known_limit": "Against 12 measured cases on GaN and SiC, ten of this method's conduction edges were within about 0.8 eV, as often high as low. MgO's was about 3 eV too low, and that of an oxide of Al and Ti 1.5 eV too high. So a change in the barrier for electrons between insulators was no better than predicting none.", "caveats": ["By our own rule, a cell is partly crystallised if its cations' strongest Bragg peak is over half a perfect crystal's. Glassy ones have 0.15 to 0.4 of it, and some lie between.", "The hybrid's gaps of these glasses can miss those of real films by about 2 eV either way. Silica's is 9.9 eV against a measured 8.9 (Afanas'ev and Stesmans, 2000), and MgO's barriers on GaN are 2.3 eV for holes and 0.1 for electrons, against a measured 1.2 and 2.8 (Supardan and colleagues, 2019)."], "against_photoemission": "This very pair wasn't compared. In the check's TiO₂ on GaN, the insulator's conduction edge over the channel's valence edge is 0.53 eV above one group's measured value, and the barrier for holes is 0.34 eV above one group's measured value. This design may miss by another amount.", "quench_ps": 14.7, "partly_crystallised": false, "strongest_bragg_peak_of_the_cations": 0.381, "barriers_ev": {"electrons": 0.677, "holes": 0.825}, "r2scan_gap_at_one_k_point_ev": 2.368, "largest_force_left_ev_angstrom": 0.096, "structure_from_learned_potential": {"lattice_angstrom": [[9.567, 5.524, 0.0], [-9.567, 5.524, 0.0], [0.0, 0.0, 46.167]], "sites_fractional": [["Ga", 0.9948, 0.5025, 0.6067], ["Ga", 0.1668, 0.8343, 0.6071], ["Ga", 0.9984, 0.004, 0.6077], ["Ga", 0.1667, 0.3337, 0.6065], ["Ga", 0.3282, 0.6656, 0.608], ["Ga", 0.3291, 0.165, 0.6068], ["Ga", 0.4965, 0.5015, 0.6071], ["Ga", 0.6638, 0.8342, 0.607], ["Ga", 0.4999, 0.0078, 0.6091], ["Ga", 0.6663, 0.3348, 0.6072], ["Ga", 0.828, 0.6672, 0.6075], ["Ga", 0.8309, 0.1672, 0.6066], ["N", 0.164, 0.6662, 0.593], ["N", 0.3319, 0.0003, 0.5935], ["N", 0.1643, 0.1673, 0.5924], ["N", 0.331, 0.5021, 0.593], ["N", 0.4955, 0.836, 0.5955], ["N", 0.4976, 0.3338, 0.5946], ["N", 0.663, 0.6678, 0.5932], ["N", 0.8306, 0.9997, 0.5932], ["N", 0.6662, 0.1694, 0.5929], ["N", 0.8297, 0.5026, 0.5928], ["N", 0.9979, 0.8346, 0.5952], ["N", 0.9992, 0.3359, 0.5945], ["Ga", 0.1666, 0.6665, 0.5513], ["Ga", 0.3337, 0.0, 0.5515], ["Ga", 0.1663, 0.1666, 0.551], ["Ga", 0.333, 0.5004, 0.5513], ["Ga", 0.4991, 0.8338, 0.5523], ["Ga", 0.4998, 0.3334, 0.5518], ["Ga", 0.6663, 0.6668, 0.5513], ["Ga", 0.8333, 0.9999, 0.5513], ["Ga", 0.6664, 0.1668, 0.5513], ["Ga", 0.8327, 0.5003, 0.5512], ["Ga", 0.9999, 0.8337, 0.5521], ["Ga", 0.0, 0.3338, 0.5517], ["N", 0.0, 0.5, 0.5376], ["N", 0.1667, 0.8333, 0.5376], ["N", 0.0, 0.0, 0.5376], ["N", 0.1667, 0.3333, 0.5376], ["N", 0.3333, 0.6667, 0.5376], ["N", 0.3333, 0.1667, 0.5376], ["N", 0.5, 0.5, 0.5376], ["N", 0.6667, 0.8333, 0.5376], ["N", 0.5, 0.0, 0.5376], ["N", 0.6667, 0.3333, 0.5376], ["N", 0.8333, 0.6667, 0.5376], ["N", 0.8333, 0.1667, 0.5376], ["Ga", 0.0, 0.5, 0.4952], ["Ga", 0.1667, 0.8333, 0.4952], ["Ga", 0.0, 0.0, 0.4952], ["Ga", 0.1667, 0.3333, 0.4952], ["Ga", 0.3333, 0.6667, 0.4952], ["Ga", 0.3333, 0.1667, 0.4952], ["Ga", 0.5, 0.5, 0.4952], ["Ga", 0.6667, 0.8333, 0.4952], ["Ga", 0.5, 0.0, 0.4952], ["Ga", 0.6667, 0.3333, 0.4952], ["Ga", 0.8333, 0.6667, 0.4952], ["Ga", 0.8333, 0.1667, 0.4952], ["N", 0.1667, 0.6667, 0.4814], ["N", 0.3333, 1.0, 0.4814], ["N", 0.1667, 0.1667, 0.4814], ["N", 0.3333, 0.5, 0.4814], ["N", 0.5, 0.8333, 0.4814], ["N", 0.5, 0.3333, 0.4814], ["N", 0.6667, 0.6667, 0.4814], ["N", 0.8333, 1.0, 0.4814], ["N", 0.6667, 0.1667, 0.4814], ["N", 0.8333, 0.5, 0.4814], ["N", 0.0, 0.8333, 0.4814], ["N", 1.0, 0.3333, 0.4814], ["Ga", 0.1667, 0.6667, 0.439], ["Ga", 0.3333, 1.0, 0.439], ["Ga", 0.1667, 0.1667, 0.439], ["Ga", 0.3333, 0.5, 0.439], ["Ga", 0.5, 0.8333, 0.439], ["Ga", 0.5, 0.3333, 0.439], ["Ga", 0.6667, 0.6667, 0.439], ["Ga", 0.8333, 1.0, 0.439], ["Ga", 0.6667, 0.1667, 0.439], ["Ga", 0.8333, 0.5, 0.439], ["Ga", 0.0, 0.8333, 0.439], ["Ga", 1.0, 0.3333, 0.439], ["N", 0.0, 0.5, 0.4251], ["N", 0.1667, 0.8333, 0.4251], ["N", 0.0, 0.0, 0.4251], ["N", 0.1667, 0.3333, 0.4251], ["N", 0.3333, 0.6667, 0.4251], ["N", 0.3333, 0.1667, 0.4251], ["N", 0.5, 0.5, 0.4251], ["N", 0.6667, 0.8333, 0.4251], ["N", 0.5, 0.0, 0.4251], ["N", 0.6667, 0.3333, 0.4251], ["N", 0.8333, 0.6667, 0.4251], ["N", 0.8333, 0.1667, 0.4251], ["Ga", 0.0, 0.5, 0.3827], ["Ga", 0.1667, 0.8333, 0.3827], ["Ga", 0.0, 0.0, 0.3827], ["Ga", 0.1667, 0.3333, 0.3827], ["Ga", 0.3333, 0.6667, 0.3827], ["Ga", 0.3333, 0.1667, 0.3827], ["Ga", 0.5, 0.5, 0.3827], ["Ga", 0.6667, 0.8333, 0.3827], ["Ga", 0.5, 0.0, 0.3827], ["Ga", 0.6667, 0.3333, 0.3827], ["Ga", 0.8333, 0.6667, 0.3827], ["Ga", 0.8333, 0.1667, 0.3827], ["N", 0.1667, 0.6667, 0.3688], ["N", 0.3333, 1.0, 0.3688], ["N", 0.1667, 0.1667, 0.3688], ["N", 0.3333, 0.5, 0.3688], ["N", 0.5, 0.8333, 0.3688], ["N", 0.5, 0.3333, 0.3688], ["N", 0.6667, 0.6667, 0.3688], ["N", 0.8333, 1.0, 0.3688], ["N", 0.6667, 0.1667, 0.3688], ["N", 0.8333, 0.5, 0.3688], ["N", 0.0, 0.8333, 0.3688], ["N", 1.0, 0.3333, 0.3688], ["H", 0.3333, 1.0, 0.3468], ["H", 0.1667, 0.1667, 0.3468], ["H", 0.3333, 0.5, 0.3468], ["H", 0.5, 0.8333, 0.3468], ["H", 0.6667, 0.6667, 0.3468], ["H", 0.6667, 0.1667, 0.3468], ["H", 0.8333, 0.5, 0.3468], ["H", 0.0, 0.8333, 0.3468], ["H", 1.0, 0.3333, 0.3468], ["Ga", 0.0102, 0.5016, 0.9993], ["Ga", 0.1695, 0.8336, 0.9992], ["Ga", 0.0015, 0.9984, 0.0021], ["Ga", 0.1682, 0.331, 0.9996], ["Ga", 0.3369, 0.6702, 1.0], ["Ga", 0.3396, 0.1674, 0.0017], ["Ga", 0.5029, 0.5011, 0.0007], ["Ga", 0.6722, 0.8359, 0.9997], ["Ga", 0.5035, 0.003, 0.0006], ["Ga", 0.6716, 0.3348, 0.0004], ["Ga", 0.8362, 0.6644, 0.0015], ["Ga", 0.84, 0.1747, 0.9971], ["N", 0.1706, 0.669, 0.0143], ["N", 0.3356, 0.9993, 0.0146], ["N", 0.1699, 0.1649, 0.0147], ["N", 0.3353, 0.5009, 0.0127], ["N", 0.5073, 0.8373, 0.0137], ["N", 0.5052, 0.3358, 0.0144], ["N", 0.6696, 0.668, 0.0143], ["N", 0.837, 0.0063, 0.0131], ["N", 0.671, 0.1683, 0.0133], ["N", 0.84, 0.4994, 0.0134], ["N", 0.0023, 0.8313, 0.0143], ["N", 0.005, 0.3338, 0.0142], ["Ga", 0.167, 0.667, 0.0561], ["Ga", 0.3332, 0.9994, 0.0564], ["Ga", 0.1673, 0.1668, 0.0565], ["Ga", 0.3331, 0.5, 0.0557], ["Ga", 0.5011, 0.834, 0.056], ["Ga", 0.5009, 0.3337, 0.0565], ["Ga", 0.667, 0.6673, 0.0564], ["Ga", 0.8336, 0.0018, 0.0557], ["Ga", 0.6676, 0.1667, 0.0558], ["Ga", 0.8348, 0.4996, 0.0561], ["Ga", 0.0009, 0.833, 0.0565], ["Ga", 0.0003, 0.333, 0.0559], ["N", 0.0, 0.5, 0.0701], ["N", 0.1667, 0.8333, 0.0701], ["N", 0.0, 0.0, 0.0701], ["N", 0.1667, 0.3333, 0.0701], ["N", 0.3333, 0.6667, 0.0701], ["N", 0.3333, 0.1667, 0.0701], ["N", 0.5, 0.5, 0.0701], ["N", 0.6667, 0.8333, 0.0701], ["N", 0.5, 0.0, 0.0701], ["N", 0.6667, 0.3333, 0.0701], ["N", 0.8333, 0.6667, 0.0701], ["N", 0.8333, 0.1667, 0.0701], ["Ga", 0.0, 0.5, 0.1125], ["Ga", 0.1667, 0.8333, 0.1125], ["Ga", 0.0, 0.0, 0.1125], ["Ga", 0.1667, 0.3333, 0.1125], ["Ga", 0.3333, 0.6667, 0.1125], ["Ga", 0.3333, 0.1667, 0.1125], ["Ga", 0.5, 0.5, 0.1125], ["Ga", 0.6667, 0.8333, 0.1125], ["Ga", 0.5, 0.0, 0.1125], ["Ga", 0.6667, 0.3333, 0.1125], ["Ga", 0.8333, 0.6667, 0.1125], ["Ga", 0.8333, 0.1667, 0.1125], ["N", 0.1667, 0.6667, 0.1264], ["N", 0.3333, 1.0, 0.1264], ["N", 0.1667, 0.1667, 0.1264], ["N", 0.3333, 0.5, 0.1264], ["N", 0.5, 0.8333, 0.1264], ["N", 0.5, 0.3333, 0.1264], ["N", 0.6667, 0.6667, 0.1264], ["N", 0.8333, 1.0, 0.1264], ["N", 0.6667, 0.1667, 0.1264], ["N", 0.8333, 0.5, 0.1264], ["N", 0.0, 0.8333, 0.1264], ["N", 1.0, 0.3333, 0.1264], ["Ga", 0.1667, 0.6667, 0.1688], ["Ga", 0.3333, 1.0, 0.1688], ["Ga", 0.1667, 0.1667, 0.1688], ["Ga", 0.3333, 0.5, 0.1688], ["Ga", 0.5, 0.8333, 0.1688], ["Ga", 0.5, 0.3333, 0.1688], ["Ga", 0.6667, 0.6667, 0.1688], ["Ga", 0.8333, 1.0, 0.1688], ["Ga", 0.6667, 0.1667, 0.1688], ["Ga", 0.8333, 0.5, 0.1688], ["Ga", 0.0, 0.8333, 0.1688], ["Ga", 1.0, 0.3333, 0.1688], ["N", 0.0, 0.5, 0.1826], ["N", 0.1667, 0.8333, 0.1826], ["N", 0.0, 0.0, 0.1826], ["N", 0.1667, 0.3333, 0.1826], ["N", 0.3333, 0.6667, 0.1826], ["N", 0.3333, 0.1667, 0.1826], ["N", 0.5, 0.5, 0.1826], ["N", 0.6667, 0.8333, 0.1826], ["N", 0.5, 0.0, 0.1826], ["N", 0.6667, 0.3333, 0.1826], ["N", 0.8333, 0.6667, 0.1826], ["N", 0.8333, 0.1667, 0.1826], ["Ga", 0.0, 0.5, 0.225], ["Ga", 0.1667, 0.8333, 0.225], ["Ga", 0.0, 0.0, 0.225], ["Ga", 0.1667, 0.3333, 0.225], ["Ga", 0.3333, 0.6667, 0.225], ["Ga", 0.3333, 0.1667, 0.225], ["Ga", 0.5, 0.5, 0.225], ["Ga", 0.6667, 0.8333, 0.225], ["Ga", 0.5, 0.0, 0.225], ["Ga", 0.6667, 0.3333, 0.225], ["Ga", 0.8333, 0.6667, 0.225], ["Ga", 0.8333, 0.1667, 0.225], ["N", 0.1667, 0.6667, 0.2389], ["N", 0.3333, 1.0, 0.2389], ["N", 0.1667, 0.1667, 0.2389], ["N", 0.3333, 0.5, 0.2389], ["N", 0.5, 0.8333, 0.2389], ["N", 0.5, 0.3333, 0.2389], ["N", 0.6667, 0.6667, 0.2389], ["N", 0.8333, 1.0, 0.2389], ["N", 0.6667, 0.1667, 0.2389], ["N", 0.8333, 0.5, 0.2389], ["N", 0.0, 0.8333, 0.2389], ["N", 1.0, 0.3333, 0.2389], ["H", 0.3333, 1.0, 0.261], ["H", 0.1667, 0.1667, 0.261], ["H", 0.3333, 0.5, 0.261], ["H", 0.5, 0.8333, 0.261], ["H", 0.6667, 0.6667, 0.261], ["H", 0.6667, 0.1667, 0.261], ["H", 0.8333, 0.5, 0.261], ["H", 0.0, 0.8333, 0.261], ["H", 1.0, 0.3333, 0.261], ["O", 0.0102, 0.9786, 0.9612], ["Ti", 0.3399, 0.8422, 0.9437], ["O", 0.5802, 0.9286, 0.7979], ["O", 0.2495, 0.056, 0.8617], ["O", 0.9742, 0.647, 0.6918], ["O", 0.4006, 0.5991, 0.7967], ["O", 0.6459, 0.126, 0.9109], ["O", 0.0526, 0.3304, 0.907], ["O", 0.8546, 0.6534, 0.7871], ["O", 0.7124, 0.8376, 0.8387], ["O", 0.3126, 0.3332, 0.6939], ["O", 0.202, 0.9182, 0.7457], ["Ti", 0.6845, 0.4354, 0.8407], ["Ti", 0.0813, 0.964, 0.8808], ["O", 0.3196, 0.3372, 0.8759], ["O", 0.0278, 0.1126, 0.8604], ["O", 0.1273, 0.4993, 0.8018], ["O", 0.3909, 0.0887, 0.9099], ["Ta", 0.2447, 0.6054, 0.8351], ["Ti", 0.6615, 0.6928, 0.6744], ["O", 0.0911, 0.1, 0.7481], ["Ti", 0.6368, 0.9582, 0.7602], ["O", 0.6189, 0.1151, 0.7553], ["Ti", 0.9423, 0.988, 0.7233], ["O", 0.6683, 0.3451, 0.9597], ["O", 0.9359, 0.9436, 0.7987], ["Ti", 0.2338, 0.0854, 0.7345], ["Ti", 0.9492, 0.3434, 0.8227], ["Ta", 0.3302, 0.487, 0.6732], ["O", 0.4854, 0.5273, 0.6463], ["O", 0.6606, 0.3698, 0.7988], ["O", 0.6733, 0.0474, 0.6924], ["Ti", 0.4491, 0.6229, 0.7581], ["O", 0.4982, 0.5024, 0.7406], ["O", 0.2904, 0.6319, 0.6481], ["O", 0.4912, 0.6406, 0.6919], ["O", 0.6507, 0.7269, 0.7807], ["O", 0.0487, 0.4967, 0.9608], ["O", 0.2974, 0.7832, 0.8185], ["Ti", 0.5481, 0.3899, 0.7203], ["O", 0.1851, 0.8131, 0.6462], ["O", 0.1971, 0.3326, 0.6461], ["O", 0.1659, 0.1301, 0.908], ["O", 0.1413, 0.4735, 0.6875], ["Ta", 0.149, 0.6652, 0.67], ["O", 0.8768, 0.1557, 0.8215], ["O", 0.5188, 0.0641, 0.6469], ["O", 0.7916, 0.6449, 0.6474], ["O", 0.4201, 0.6514, 0.8498], ["O", 0.5282, 0.5038, 0.9606], ["Ti", 0.8901, 0.997, 0.8317], ["Ti", 0.4557, 0.9531, 0.8192], ["O", 0.1873, 0.8339, 0.9595], ["Ti", 0.8135, 0.4829, 0.774], ["O", 0.4427, 0.0911, 0.7995], ["O", 0.694, 0.352, 0.647], ["Ti", 0.0734, 0.754, 0.727], ["Ti", 0.9519, 0.3671, 0.9345], ["O", 0.9034, 0.911, 0.9064], ["O", 0.3971, 0.8396, 0.9061], ["O", 0.5483, 0.3471, 0.9128], ["Ti", 0.8117, 0.5113, 0.6703], ["Ti", 0.3835, 0.2136, 0.8807], ["O", 0.2939, 0.1438, 0.6458], ["Ti", 0.5474, 0.2134, 0.7723], ["O", 0.9308, 0.8663, 0.8551], ["Ti", 0.9672, 0.6079, 0.8818], ["O", 0.2196, 0.7589, 0.7055], ["Ti", 0.56, 0.6736, 0.8213], ["Ti", 0.1698, 0.1546, 0.6667], ["O", 0.7937, 0.8548, 0.6934], ["Ti", 0.1743, 0.1441, 0.9471], ["Ti", 0.6318, 0.1835, 0.6739], ["O", 0.8952, 0.3798, 0.7843], ["O", 0.674, 0.8367, 0.6473], ["O", 0.1173, 0.3891, 0.8475], ["O", 0.2618, 0.5524, 0.7481], ["O", 0.1603, 0.2868, 0.9608], ["O", 0.828, 0.6581, 0.9607], ["O", 0.3633, 0.7153, 0.9616], ["O", 0.6888, 0.3992, 0.7441], ["O", 0.9818, 0.5322, 0.6462], ["Ti", 0.9725, 0.3185, 0.7001], ["O", 0.717, 0.8444, 0.9604], ["O", 0.8501, 0.219, 0.9584], ["Ti", 0.5637, 0.9562, 0.8907], ["O", 0.9301, 0.8141, 0.737], ["O", 0.6745, 0.5313, 0.6934], ["O", 0.3381, 0.1688, 0.9615], ["O", 0.8038, 0.5902, 0.8654], ["O", 0.541, 0.291, 0.8569], ["O", 0.5074, 0.8033, 0.7438], ["Ti", 0.8442, 0.824, 0.9425], ["Ti", 0.7844, 0.0111, 0.6712], ["O", 0.815, 0.1518, 0.646], ["O", 0.4159, 0.2232, 0.7476], ["O", 0.0052, 0.0398, 0.6469], ["O", 0.8304, 0.3491, 0.6908], ["O", 0.8443, 0.3981, 0.8418], ["O", 0.057, 0.7911, 0.8933], ["O", 0.1387, 0.0321, 0.6993], ["O", 0.9984, 0.3336, 0.7377], ["O", 0.5342, 0.2406, 0.6961], ["O", 0.5326, 0.9977, 0.8544], ["Ta", 0.6572, 0.4956, 0.9378], ["O", 0.6627, 0.8636, 0.89], ["Ti", 0.089, 0.4859, 0.7617], ["Ti", 0.5377, 0.1716, 0.9325], ["Ti", 0.7677, 0.7856, 0.88], ["O", 0.8085, 0.9655, 0.7492], ["O", 0.0157, 0.601, 0.7507], ["O", 0.7157, 0.6605, 0.9133], ["O", 0.4874, 0.0148, 0.9601], ["Ti", 0.1331, 0.2838, 0.8779], ["O", 0.9547, 0.1363, 0.6958], ["Ti", 0.8366, 0.8006, 0.7741], ["O", 0.8956, 0.4829, 0.9116], ["O", 0.6007, 0.5447, 0.8303], ["O", 0.1217, 0.6189, 0.8611]]}, "structure_after_r2scan": {"lattice_angstrom": [[9.567, 5.524, 0.0], [-9.567, 5.524, 0.0], [0.0, 0.0, 46.167]], "sites_fractional": [["Ga", 0.996, 0.4998, 0.6065], ["Ga", 0.168, 0.8317, 0.6077], ["Ga", 0.9977, 0.0005, 0.6077], ["Ga", 0.1666, 0.33, 0.6067], ["Ga", 0.3289, 0.6618, 0.608], ["Ga", 0.3286, 0.1617, 0.607], ["Ga", 0.4969, 0.4982, 0.6071], ["Ga", 0.6643, 0.8301, 0.6071], ["Ga", 0.5003, 0.0035, 0.6086], ["Ga", 0.6669, 0.3313, 0.6073], ["Ga", 0.8284, 0.6632, 0.608], ["Ga", 0.8307, 0.164, 0.6072], ["N", 0.1652, 0.6642, 0.5931], ["N", 0.3324, 0.9976, 0.5936], ["N", 0.164, 0.1638, 0.5925], ["N", 0.3313, 0.4987, 0.5931], ["N", 0.4964, 0.8321, 0.5955], ["N", 0.4979, 0.3304, 0.5949], ["N", 0.6639, 0.6643, 0.5934], ["N", 0.8301, 0.997, 0.5933], ["N", 0.6667, 0.1664, 0.593], ["N", 0.8303, 0.4995, 0.593], ["N", 0.9985, 0.8314, 0.5955], ["N", 0.9989, 0.3325, 0.5947], ["Ga", 0.1668, 0.6665, 0.5514], ["Ga", 0.3335, 0.9996, 0.5516], ["Ga", 0.1663, 0.1662, 0.551], ["Ga", 0.3331, 0.5001, 0.5513], ["Ga", 0.4993, 0.8334, 0.5523], ["Ga", 0.4998, 0.3329, 0.5519], ["Ga", 0.6666, 0.6665, 0.5514], ["Ga", 0.8331, 0.9997, 0.5514], ["Ga", 0.6666, 0.1666, 0.5513], ["Ga", 0.8328, 0.5001, 0.5512], ["Ga", 0.9999, 0.8331, 0.5523], ["Ga", 0.9999, 0.3332, 0.5518], ["N", 0.0, 0.5, 0.5376], ["N", 0.1667, 0.8333, 0.5376], ["N", 0.0, 0.0, 0.5376], ["N", 0.1667, 0.3333, 0.5376], ["N", 0.3333, 0.6667, 0.5376], ["N", 0.3333, 0.1667, 0.5376], ["N", 0.5, 0.5, 0.5376], ["N", 0.6667, 0.8333, 0.5376], ["N", 0.5, 0.0, 0.5376], ["N", 0.6667, 0.3333, 0.5376], ["N", 0.8333, 0.6667, 0.5376], ["N", 0.8333, 0.1667, 0.5376], ["Ga", 0.0, 0.5, 0.4952], ["Ga", 0.1667, 0.8333, 0.4952], ["Ga", 0.0, 0.0, 0.4952], ["Ga", 0.1667, 0.3333, 0.4952], ["Ga", 0.3333, 0.6667, 0.4952], ["Ga", 0.3333, 0.1667, 0.4952], ["Ga", 0.5, 0.5, 0.4952], ["Ga", 0.6667, 0.8333, 0.4952], ["Ga", 0.5, 0.0, 0.4952], ["Ga", 0.6667, 0.3333, 0.4952], ["Ga", 0.8333, 0.6667, 0.4952], ["Ga", 0.8333, 0.1667, 0.4952], ["N", 0.1667, 0.6667, 0.4814], ["N", 0.3333, 1.0, 0.4814], ["N", 0.1667, 0.1667, 0.4814], ["N", 0.3333, 0.5, 0.4814], ["N", 0.5, 0.8333, 0.4814], ["N", 0.5, 0.3333, 0.4814], ["N", 0.6667, 0.6667, 0.4814], ["N", 0.8333, 1.0, 0.4814], ["N", 0.6667, 0.1667, 0.4814], ["N", 0.8333, 0.5, 0.4814], ["N", 0.0, 0.8333, 0.4814], ["N", 1.0, 0.3333, 0.4814], ["Ga", 0.1667, 0.6667, 0.439], ["Ga", 0.3333, 1.0, 0.439], ["Ga", 0.1667, 0.1667, 0.439], ["Ga", 0.3333, 0.5, 0.439], ["Ga", 0.5, 0.8333, 0.439], ["Ga", 0.5, 0.3333, 0.439], ["Ga", 0.6667, 0.6667, 0.439], ["Ga", 0.8333, 1.0, 0.439], ["Ga", 0.6667, 0.1667, 0.439], ["Ga", 0.8333, 0.5, 0.439], ["Ga", 0.0, 0.8333, 0.439], ["Ga", 1.0, 0.3333, 0.439], ["N", 0.0, 0.5, 0.4251], ["N", 0.1667, 0.8333, 0.4251], ["N", 0.0, 0.0, 0.4251], ["N", 0.1667, 0.3333, 0.4251], ["N", 0.3333, 0.6667, 0.4251], ["N", 0.3333, 0.1667, 0.4251], ["N", 0.5, 0.5, 0.4251], ["N", 0.6667, 0.8333, 0.4251], ["N", 0.5, 0.0, 0.4251], ["N", 0.6667, 0.3333, 0.4251], ["N", 0.8333, 0.6667, 0.4251], ["N", 0.8333, 0.1667, 0.4251], ["Ga", 0.0, 0.5, 0.3827], ["Ga", 0.1667, 0.8333, 0.3827], ["Ga", 0.0, 0.0, 0.3827], ["Ga", 0.1667, 0.3333, 0.3827], ["Ga", 0.3333, 0.6667, 0.3827], ["Ga", 0.3333, 0.1667, 0.3827], ["Ga", 0.5, 0.5, 0.3827], ["Ga", 0.6667, 0.8333, 0.3827], ["Ga", 0.5, 0.0, 0.3827], ["Ga", 0.6667, 0.3333, 0.3827], ["Ga", 0.8333, 0.6667, 0.3827], ["Ga", 0.8333, 0.1667, 0.3827], ["N", 0.1667, 0.6667, 0.3688], ["N", 0.3333, 1.0, 0.3688], ["N", 0.1667, 0.1667, 0.3688], ["N", 0.3333, 0.5, 0.3688], ["N", 0.5, 0.8333, 0.3688], ["N", 0.5, 0.3333, 0.3688], ["N", 0.6667, 0.6667, 0.3688], ["N", 0.8333, 1.0, 0.3688], ["N", 0.6667, 0.1667, 0.3688], ["N", 0.8333, 0.5, 0.3688], ["N", 0.0, 0.8333, 0.3688], ["N", 1.0, 0.3333, 0.3688], ["H", 0.3333, 1.0, 0.3468], ["H", 0.1667, 0.1667, 0.3468], ["H", 0.3333, 0.5, 0.3468], ["H", 0.5, 0.8333, 0.3468], ["H", 0.6667, 0.6667, 0.3468], ["H", 0.6667, 0.1667, 0.3468], ["H", 0.8333, 0.5, 0.3468], ["H", 0.0, 0.8333, 0.3468], ["H", 1.0, 0.3333, 0.3468], ["Ga", 0.009, 0.5014, 0.0006], ["Ga", 0.1698, 0.8351, 0.9985], ["Ga", 0.0018, 0.0016, 0.0015], ["Ga", 0.1648, 0.3323, 0.001], ["Ga", 0.3351, 0.6729, 0.9997], ["Ga", 0.332, 0.1679, 0.9997], ["Ga", 0.4993, 0.5002, 0.0009], ["Ga", 0.6704, 0.8355, 0.9997], ["Ga", 0.5034, 0.0045, 0.0011], ["Ga", 0.6702, 0.3349, 0.0008], ["Ga", 0.8339, 0.6635, 0.0014], ["Ga", 0.8388, 0.1738, 0.9986], ["N", 0.17, 0.6717, 0.0145], ["N", 0.3348, 0.0031, 0.0138], ["N", 0.1671, 0.1665, 0.0151], ["N", 0.3337, 0.5031, 0.0128], ["N", 0.5068, 0.8384, 0.0139], ["N", 0.5012, 0.3337, 0.0137], ["N", 0.6674, 0.6667, 0.0141], ["N", 0.8356, 0.0046, 0.0132], ["N", 0.6709, 0.1698, 0.0138], ["N", 0.8386, 0.5001, 0.0137], ["N", 0.001, 0.8325, 0.0133], ["N", 0.0015, 0.3333, 0.0156], ["Ga", 0.1671, 0.6677, 0.0562], ["Ga", 0.333, 0.0003, 0.0559], ["Ga", 0.1669, 0.1668, 0.0567], ["Ga", 0.3329, 0.5006, 0.0558], ["Ga", 0.5011, 0.8341, 0.0561], ["Ga", 0.4997, 0.3328, 0.0561], ["Ga", 0.6667, 0.667, 0.0563], ["Ga", 0.8335, 0.0013, 0.0558], ["Ga", 0.6677, 0.167, 0.0561], ["Ga", 0.8345, 0.4999, 0.0562], ["Ga", 0.0009, 0.8333, 0.056], ["Ga", 0.9998, 0.3329, 0.0567], ["N", 0.0, 0.5, 0.0701], ["N", 0.1667, 0.8333, 0.0701], ["N", 0.0, 0.0, 0.0701], ["N", 0.1667, 0.3333, 0.0701], ["N", 0.3333, 0.6667, 0.0701], ["N", 0.3333, 0.1667, 0.0701], ["N", 0.5, 0.5, 0.0701], ["N", 0.6667, 0.8333, 0.0701], ["N", 0.5, 0.0, 0.0701], ["N", 0.6667, 0.3333, 0.0701], ["N", 0.8333, 0.6667, 0.0701], ["N", 0.8333, 0.1667, 0.0701], ["Ga", 0.0, 0.5, 0.1125], ["Ga", 0.1667, 0.8333, 0.1125], ["Ga", 0.0, 0.0, 0.1125], ["Ga", 0.1667, 0.3333, 0.1125], ["Ga", 0.3333, 0.6667, 0.1125], ["Ga", 0.3333, 0.1667, 0.1125], ["Ga", 0.5, 0.5, 0.1125], ["Ga", 0.6667, 0.8333, 0.1125], ["Ga", 0.5, 0.0, 0.1125], ["Ga", 0.6667, 0.3333, 0.1125], ["Ga", 0.8333, 0.6667, 0.1125], ["Ga", 0.8333, 0.1667, 0.1125], ["N", 0.1667, 0.6667, 0.1264], ["N", 0.3333, 1.0, 0.1264], ["N", 0.1667, 0.1667, 0.1264], ["N", 0.3333, 0.5, 0.1264], ["N", 0.5, 0.8333, 0.1264], ["N", 0.5, 0.3333, 0.1264], ["N", 0.6667, 0.6667, 0.1264], ["N", 0.8333, 1.0, 0.1264], ["N", 0.6667, 0.1667, 0.1264], ["N", 0.8333, 0.5, 0.1264], ["N", 0.0, 0.8333, 0.1264], ["N", 1.0, 0.3333, 0.1264], ["Ga", 0.1667, 0.6667, 0.1688], ["Ga", 0.3333, 1.0, 0.1688], ["Ga", 0.1667, 0.1667, 0.1688], ["Ga", 0.3333, 0.5, 0.1688], ["Ga", 0.5, 0.8333, 0.1688], ["Ga", 0.5, 0.3333, 0.1688], ["Ga", 0.6667, 0.6667, 0.1688], ["Ga", 0.8333, 1.0, 0.1688], ["Ga", 0.6667, 0.1667, 0.1688], ["Ga", 0.8333, 0.5, 0.1688], ["Ga", 0.0, 0.8333, 0.1688], ["Ga", 1.0, 0.3333, 0.1688], ["N", 0.0, 0.5, 0.1826], ["N", 0.1667, 0.8333, 0.1826], ["N", 0.0, 0.0, 0.1826], ["N", 0.1667, 0.3333, 0.1826], ["N", 0.3333, 0.6667, 0.1826], ["N", 0.3333, 0.1667, 0.1826], ["N", 0.5, 0.5, 0.1826], ["N", 0.6667, 0.8333, 0.1826], ["N", 0.5, 0.0, 0.1826], ["N", 0.6667, 0.3333, 0.1826], ["N", 0.8333, 0.6667, 0.1826], ["N", 0.8333, 0.1667, 0.1826], ["Ga", 0.0, 0.5, 0.225], ["Ga", 0.1667, 0.8333, 0.225], ["Ga", 0.0, 0.0, 0.225], ["Ga", 0.1667, 0.3333, 0.225], ["Ga", 0.3333, 0.6667, 0.225], ["Ga", 0.3333, 0.1667, 0.225], ["Ga", 0.5, 0.5, 0.225], ["Ga", 0.6667, 0.8333, 0.225], ["Ga", 0.5, 0.0, 0.225], ["Ga", 0.6667, 0.3333, 0.225], ["Ga", 0.8333, 0.6667, 0.225], ["Ga", 0.8333, 0.1667, 0.225], ["N", 0.1667, 0.6667, 0.2389], ["N", 0.3333, 1.0, 0.2389], ["N", 0.1667, 0.1667, 0.2389], ["N", 0.3333, 0.5, 0.2389], ["N", 0.5, 0.8333, 0.2389], ["N", 0.5, 0.3333, 0.2389], ["N", 0.6667, 0.6667, 0.2389], ["N", 0.8333, 1.0, 0.2389], ["N", 0.6667, 0.1667, 0.2389], ["N", 0.8333, 0.5, 0.2389], ["N", 0.0, 0.8333, 0.2389], ["N", 1.0, 0.3333, 0.2389], ["H", 0.3333, 1.0, 0.261], ["H", 0.1667, 0.1667, 0.261], ["H", 0.3333, 0.5, 0.261], ["H", 0.5, 0.8333, 0.261], ["H", 0.6667, 0.6667, 0.261], ["H", 0.6667, 0.1667, 0.261], ["H", 0.8333, 0.5, 0.261], ["H", 0.0, 0.8333, 0.261], ["H", 1.0, 0.3333, 0.261], ["O", 0.0022, 0.986, 0.9603], ["Ti", 0.347, 0.8594, 0.9427], ["O", 0.597, 0.911, 0.7975], ["O", 0.2498, 0.9988, 0.8617], ["O", 0.9784, 0.6314, 0.6928], ["O", 0.4039, 0.5524, 0.7985], ["O", 0.6679, 0.1247, 0.9093], ["O", 0.0851, 0.2519, 0.912], ["O", 0.8577, 0.6153, 0.7876], ["O", 0.7074, 0.8008, 0.8397], ["O", 0.3002, 0.3155, 0.6933], ["O", 0.2036, 0.9003, 0.7455], ["Ti", 0.6901, 0.383, 0.8433], ["Ti", 0.0789, 0.9136, 0.8813], ["O", 0.3221, 0.289, 0.8726], ["O", 0.036, 0.0643, 0.858], ["O", 0.1329, 0.4507, 0.8007], ["O", 0.4087, 0.0656, 0.9126], ["Ta", 0.258, 0.5629, 0.8326], ["Ti", 0.6618, 0.6756, 0.6743], ["O", 0.0911, 0.0757, 0.7486], ["Ti", 0.6395, 0.9351, 0.7592], ["O", 0.6142, 0.0876, 0.7536], ["Ti", 0.9431, 0.9665, 0.7239], ["O", 0.6704, 0.3473, 0.9602], ["O", 0.9443, 0.8978, 0.799], ["Ti", 0.2352, 0.0658, 0.7336], ["Ti", 0.9538, 0.2969, 0.8204], ["Ta", 0.3295, 0.4749, 0.6735], ["O", 0.4858, 0.5156, 0.6466], ["O", 0.6584, 0.3271, 0.7986], ["O", 0.682, 0.0319, 0.6921], ["Ti", 0.4544, 0.5908, 0.7592], ["O", 0.5026, 0.4755, 0.7408], ["O", 0.2937, 0.6246, 0.6482], ["O", 0.4925, 0.6223, 0.6927], ["O", 0.6532, 0.6871, 0.7825], ["O", 0.0558, 0.4914, 0.9634], ["O", 0.3137, 0.7404, 0.8155], ["Ti", 0.5601, 0.3675, 0.7201], ["O", 0.1862, 0.8071, 0.6468], ["O", 0.1916, 0.3219, 0.6461], ["O", 0.1782, 0.0786, 0.9065], ["O", 0.1449, 0.4658, 0.6876], ["Ta", 0.1533, 0.6575, 0.6696], ["O", 0.8865, 0.1098, 0.8192], ["O", 0.521, 0.0488, 0.647], ["O", 0.7924, 0.6323, 0.6477], ["O", 0.4257, 0.6032, 0.8509], ["O", 0.5094, 0.4927, 0.9604], ["Ti", 0.8927, 0.9521, 0.8308], ["Ti", 0.4589, 0.9184, 0.8172], ["O", 0.1919, 0.8457, 0.959], ["Ti", 0.8119, 0.4424, 0.775], ["O", 0.4303, 0.0496, 0.7985], ["O", 0.6979, 0.3397, 0.647], ["Ti", 0.0781, 0.7304, 0.7278], ["Ti", 0.005, 0.344, 0.9403], ["O", 0.9075, 0.8904, 0.9069], ["O", 0.4059, 0.8275, 0.9069], ["O", 0.5514, 0.3325, 0.9136], ["Ti", 0.8159, 0.4975, 0.6702], ["Ti", 0.3736, 0.1562, 0.8805], ["O", 0.2881, 0.1333, 0.6459], ["Ti", 0.5383, 0.1762, 0.7723], ["O", 0.9158, 0.8128, 0.8576], ["Ti", 0.9952, 0.5671, 0.8826], ["O", 0.2257, 0.7443, 0.7057], ["Ti", 0.5676, 0.6266, 0.8226], ["Ti", 0.1645, 0.1434, 0.6671], ["O", 0.7947, 0.8368, 0.6935], ["Ti", 0.15, 0.1498, 0.9411], ["Ti", 0.6415, 0.1655, 0.6729], ["O", 0.9008, 0.3446, 0.7833], ["O", 0.6779, 0.8245, 0.6473], ["O", 0.1182, 0.3491, 0.8481], ["O", 0.2692, 0.5226, 0.7486], ["O", 0.1357, 0.2948, 0.9622], ["O", 0.8175, 0.6502, 0.9603], ["O", 0.3641, 0.7318, 0.9622], ["O", 0.6973, 0.3756, 0.7436], ["O", 0.985, 0.5248, 0.6461], ["Ti", 0.9772, 0.303, 0.6983], ["O", 0.7116, 0.8379, 0.9603], ["O", 0.8538, 0.2112, 0.9593], ["Ti", 0.5651, 0.9512, 0.8903], ["O", 0.9315, 0.7896, 0.7374], ["O", 0.679, 0.5155, 0.6935], ["O", 0.3007, 0.1757, 0.9605], ["O", 0.8158, 0.5083, 0.8701], ["O", 0.5418, 0.2397, 0.859], ["O", 0.5121, 0.7718, 0.7456], ["Ti", 0.8434, 0.8208, 0.9434], ["Ti", 0.7939, 0.9967, 0.6703], ["O", 0.8134, 0.144, 0.6468], ["O", 0.4186, 0.2002, 0.7468], ["O", 0.996, 0.0288, 0.647], ["O", 0.836, 0.3365, 0.6902], ["O", 0.8337, 0.3275, 0.8389], ["O", 0.0631, 0.7507, 0.8953], ["O", 0.1385, 0.0163, 0.6987], ["O", 0.0008, 0.311, 0.7358], ["O", 0.5432, 0.2238, 0.6957], ["O", 0.5256, 0.9692, 0.853], ["Ta", 0.6402, 0.4857, 0.9381], ["O", 0.6756, 0.8728, 0.8906], ["Ti", 0.0946, 0.4572, 0.7609], ["Ti", 0.5697, 0.1753, 0.9315], ["Ti", 0.7588, 0.7737, 0.8814], ["O", 0.81, 0.9423, 0.75], ["O", 0.0293, 0.5795, 0.7515], ["O", 0.6989, 0.642, 0.9118], ["O", 0.4995, 0.0269, 0.9609], ["Ti", 0.1406, 0.2367, 0.8751], ["O", 0.9603, 0.1194, 0.6958], ["Ti", 0.8386, 0.7594, 0.7741], ["O", 0.9764, 0.44, 0.9086], ["O", 0.6205, 0.5083, 0.8338], ["O", 0.1342, 0.5886, 0.8568]]}, "definitions": "The barrier for holes is the channel's valence edge less the insulator's, and that for electrons is the insulator's conduction edge less the channel's. By our own rule, the glass's valence edge passes over one filled level for every 20 anions, which in oxides usually puts it 0.2 to 0.7 eV under the highest, and with nitrogen can put it further. Its conduction edge passes over up to as many empty levels that are spread over fewer than ten atoms.", "run_times": ["r²SCAN and HSE06 on the channel's crystal (4 atoms): 11 s on 16 vCPUs (Intel Xeon).", "melt, quench and vibrations of the glass with PET-MAD, 6 runs (107 atoms): 2,342 to 2,543 s each on 4 vCPUs (AMD EPYC).", "r²SCAN relaxation of the glass in the DFT code, 6 runs (107 atoms): 296 to 766 s each on 16 vCPUs (AMD EPYC).", "levels of the glass in the DFT code, once with HSE06 and twice with dielectric-dependent PBE0, 6 runs (107 atoms): 340 to 568 s each on 16 vCPUs (AMD EPYC, Intel Xeon).", "melt and quench of the insulator on the channel with PET-MAD, 10 runs (287 atoms): 1,378 to 2,282 s each on 16 vCPUs (AMD EPYC).", "r²SCAN relaxation of the stack in the DFT code, 10 runs (377 atoms): 368 to 902 s each on 16 vCPUs (AMD EPYC, Intel Xeon)."]}